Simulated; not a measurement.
{"formula": "Na3Ba2YbBiSb2", "space_group": "Amm2", "property": "electric field gradients and quadrupole couplings", "method": {"name": "r²SCAN+rVV10", "program": "dft", "known_error": "In our tests on 74 crystals, 83 quadrupole couplings of various elements lay typically 10% from the measured ones, and within 25% four times in five, though small ones can be far off."}, "notes": ["The gradients are for atoms at rest. Vzz is the tensor's principal value of largest size. A coupling is the size of eQVzz/h, for the isotope's tabulated quadrupole moment Q (Stone, IAEA, INDC(NDS)-0833, 2021, and for Bi arXiv:2503.19488). A site's number counts its element's sites in the structure's order. The gradients are calculated with harder PAW data than usual, which can change the gradients at elements other than Bi by about a tenth.", "Spin–orbit coupling is left out, which can move the gradients at and beside Yb, Bi and Sb. In our tests it moved some heavy elements' by next to nothing, and Bi's in Bi₂Se₃ by over half.", "The remaining notes are on the crystal's structure and ground state.", "r²SCAN binds trivalent Yb too weakly, by about 0.6 eV for each Yb atom beyond its usual error, and divalent YbCl₂ by 0.4, in our tests against measurement.", "r²SCAN puts ytterbium's filled 4f states too high, so the real gap may be much wider than r²SCAN's."], "caution": "Some of these results are doubtful; see the notes after them.", "values": {"sites": {"Na1": {"Vzz_1e21_V_per_m2": -0.7, "asymmetry": 0.27, "isotope": "23Na", "quadrupole_coupling_size_MHz": 1.76, "highest_NQR_line_MHz": 0.889}, "Na2": {"Vzz_1e21_V_per_m2": 0.182, "asymmetry": 0.98, "isotope": "23Na", "quadrupole_coupling_size_MHz": 0.457, "highest_NQR_line_MHz": 0.263}, "Ba": {"Vzz_1e21_V_per_m2": 9.7, "asymmetry": 0.15, "isotope": "137Ba", "quadrupole_coupling_size_MHz": 55.3, "highest_NQR_line_MHz": 27.8}, "Yb": {"Vzz_1e21_V_per_m2": null}, "Bi": {"Vzz_1e21_V_per_m2": -13.8, "asymmetry": 0.09, "Vzz_axis": "along a", "isotope": "209Bi", "quadrupole_coupling_size_MHz": 141, "highest_NQR_line_MHz": 23.5}, "Sb": {"Vzz_1e21_V_per_m2": 2.86, "asymmetry": 0.35, "isotope": "121Sb", "quadrupole_coupling_size_MHz": 37.6, "highest_NQR_line_MHz": 11.0}}}, "structure": {"cell": {"a": 4.939, "b": 14.088, "c": 8.467}, "sites": [["Na", "2a", 0, 0, 0], ["Na", "4d", 0, 0.1214, 0.3647], ["Ba", "4e", 0.5, 0.2125, 0.0228], ["Yb", "2b", 0.5, 0, 0.6516], ["Bi", "2b", 0.5, 0, 0.2589], ["Sb", "4d", 0, 0.1551, 0.7338]], "relaxed_in": "r²SCAN+rVV10", "starting_structure": "a calculated one from the Open Quantum Materials Database"}, "ground_state": {"method": "r²SCAN+rVV10", "program": "dft", "energy_above_hull_meV_per_atom": 29, "magnetic_order": "none"}, "notes_on_the_results": {"notes": ["In 10²¹ V/m², Vzz comes out as +10.2 (asymmetry 0.16) at Yb. That isn't given as a value, since the f shell may be partly filled, and this calculation can't be relied on for which of its orbitals are filled.", "By Löwdin's projections, Bi's p orbital along the axis of Vzz holds 1.52 electrons, and the two across it 1.41 each on average. These counts move charge from anions to cations, so they compare only between sites with like neighbours, and to about 0.03 electron. In our tests an imbalance of under 0.2 electron followed the gradient poorly.", "Where the asymmetry is near 1, Vzz's sign and axis say little.", "The remaining notes are on the crystal's structure and ground state.", "Spin–orbit coupling takes the ground state's density of states at the Fermi level from 0.00 to 0.38 per eV per atom."]}, "run_times": {"this_property": ["r²SCAN+rVV10 single point with electric field gradients, 2 runs (9 atoms, 800 eV cutoff): 2.1 min (704 k-points) and 2.8 min (1,400 k-points) on 16 vCPUs.", "r²SCAN+rVV10 single point (9 atoms, 300 k-points): 25 s on 16 vCPUs (AMD EPYC).", "Together these used 86 vCPU-minutes."]}}